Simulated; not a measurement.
{"formula": "PdH2S4O14", "space_group": "P2_1/c", "property": "magnetic ground state among collinear orders", "method": {"name": "r²SCAN+rVV10", "program": "dft", "known_error": "On insulators without a U in our tests, it told rightly whether a magnet has a net moment or is an antiferromagnet in 124 of 135, missed measured ordered moments by 0.4 μB on average, and gave an order to 9 of 22 that really have none. Its competing phases and elements may have used one too. Put on one zero, their energies agreed within 0.13 meV per atom in nine of ten, but about one magnetic run in fifty ended in another state."}, "notes": ["The moments are spins alone, and a site's is that within a sphere whose radius is about 0.4 of its atom's shortest bond.", "A label such as O1 counts that element's sites, in the structure's order.", "Without a U, the gap in r²SCAN+rVV10 of a compound with moments on an open d shell can be several times too narrow."], "caution": "Some of these results are doubtful; see the notes after them.", "structure": {"cell": {"a": 9.184, "b": 6.803, "c": 9.066, "beta": 116.98}, "sites": [["Pd", "2a", 0, 0, 0], ["H", "4e", 0.4693, 0.2132, 0.5598], ["S", "4e", 0.2035, 0.6818, 0.8843], ["S", "4e", 0.274, 0.1355, 0.6145], ["O", "4e", 0.0686, 0.6873, 0.7188], ["O", "4e", 0.1457, 0.0033, 0.4651], ["O", "4e", 0.1667, 0.2375, 0.1479], ["O", "4e", 0.208, 0.6475, 0.4822], ["O", "4e", 0.3559, 0.2401, 0.0339], ["O", "4e", 0.3595, 0.6226, 0.898], ["O", "4e", 0.3842, 0.0133, 0.7437]], "relaxed_in": "r²SCAN+rVV10", "starting_structure": "a calculated one from the Materials Project"}, "values": {"magnetic_order": "ferromagnetic", "kind_of_order_is_decided_in_this_method": false, "net_moment_μB_per_formula_unit": 2.0, "magnetisation_T": 0.092, "site_moments_μB": {"Pd": 1.4, "O1": 0.05, "O3": 0.05, "O4": 0.07}, "list_of_orders": [{"order": "spins opposed in none of the Pd–Pd pairs at 5.67 Å, none at 6.80 Å and all at 8.87 Å", "energy_meV_per_magnetic_atom": 0.0}, {"order": "parallel spins", "energy_meV_per_magnetic_atom": 0}, {"order": "spins opposed in half of the Pd–Pd pairs at 5.67 Å, none at 6.80 Å and half at 8.87 Å", "energy_meV_per_magnetic_atom": 0.9}, {"order": "spins opposed in half of the Pd–Pd pairs at 5.67 Å, all at 6.80 Å and half at 8.87 Å", "energy_meV_per_magnetic_atom": 0.9}, {"order": "spins opposed in all of the Pd–Pd pairs at 5.67 Å, none at 6.80 Å and none at 8.87 Å", "energy_meV_per_magnetic_atom": 1.9}]}, "ground_state": {"method": "r²SCAN+rVV10", "program": "dft", "energy_above_hull_meV_per_atom": 0}, "notes_on_the_results": {"notes": ["By their coarse meshes of k-points, the list's energies can be several meV off.", "The magnetic order is undecided, since the lowest states are too close to rank with confidence. One of them has opposed spins and no net moment, and the values are for another.", "This is the lowest state found from seven collinear starts. The list's distances and energies, per Pd, are from rougher runs with fewer k-points, on the structure relaxed from parallel spins. With the full k-points, and relaxed only where that promised a gain, the best other state lies within 0.1 meV per Pd of it. In the rougher runs, an opposed order at +1.9 meV per Pd has a gap in r²SCAN+rVV10 that is 0.21 eV wider than parallel spins'. The list leaves out further states, from +1.9 up."]}}